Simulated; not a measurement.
{"material": "amorphous La₀.₈Be₀.₂O₁.₀₂N₀.₂₅ on monolayer WS₂", "family": "amorphous insulators on monolayer channels", "design": {"channel": "WS2", "host": "La", "guest": "Be", "share": 0.2, "nitrogen": 0.2}, "what": "one periodic stack of amorphous La₀.₈Be₀.₂O₁.₀₂N₀.₂₅ and monolayer WS₂, with two interfaces", "formula": "Be10La39W12H8N13O53S24", "method": "A stack is periodic, with one perfect trigonal prismatic sheet of 12 formula units between the two faces of a film of the insulator. The film was melted and quenched alone by the learned potential PET-MAD, with every mass set to 25 u, and four hydrogens on each face, which extra anions balance (two H₂O in an oxide). Restraints kept it within 21 Å, the anions apart, and each hydrogen on an anion near its face. That potential, with D3's dispersion, laid the sheet on the film and set the stack's height. Then r²SCAN+rVV10 relaxed its atoms for up to about eight steps at Γ, and r²SCAN at one other k-point lined up the sheet and the film's middle by the potentials at their atoms. The insulator's edges are medians over 6 cells of the glass alone, which PET-MAD quenched and r²SCAN relaxed. They are from PBE0 with 1/ε∞ of exact exchange, in one snapshot of PET-MAD's zero-point and 300 K vibrations. The sheet is cut from the 2H crystal, as r²SCAN+rVV10 relaxes that. Its edges are the free sheet's in HSE06, each moved as spin–orbit coupling moves r²SCAN's. The code is our DFT code, but for the crystal, the spin–orbit shifts and the glass's ε∞, which are VASP's.", "check_against_measurements": {"summary": "This method failed its check, against 20 barriers for holes by photoemission on MoS₂ and WS₂ of one or more layers. A change of insulator was 1.31 eV off (root mean square), where 0.5 was allowed and predicting no change gives 1.28. The values were 1.0 eV off, and the worst, one each of TiO₂ and ZnO, 2.5 eV. Three changes of channel on silica were 0.95 eV off, against 0.57. Six conduction edges by internal photoemission were from 0.4 eV too low to 1.4 eV too high. These figures are from before hydrogen was tethered to the anions in the melt. The channel's gap, which the barrier for electrons subtracts, is unchecked, as are the density, the permittivity and the bonds.", "properties": {}}, "caveats": ["The barriers rest on the dipoles of the film's faces, which the potential and the assumed amount of hydrogen set, and the standard errors leave that out. The potential feels no long-range field, and nothing keeps a film unpolarised. So a stack's barriers are for the film's middle, between faces whose own can differ by 2 eV. An insulator that is grown on a sheet may meet it quite differently, and its screening of the sheet's gap isn't included.", "A stack has a gap if r²SCAN gives it over 0.3 eV at its one k-point. The others are averaged in, and the mean is unsound if they are the majority.", "By our own rule, a cell is partly crystallised if its cations' strongest Bragg peak is over half a perfect crystal's. Glassy ones have 0.15 to 0.4 of it, and some lie between.", "The hybrid's gaps of these glasses can miss those of real films by about 2 eV either way. Silica's is 9.9 eV against a measured 8.9 (Afanas'ev and Stesmans, 2000).", "The quick quench leaves defects in some films, such as molecules of water, or silicon with under four anions."], "this_stack": {"electron_barrier_ev": null, "hole_barrier_ev": null, "r2scan_gap_at_one_k_point_ev": 0.113}, "mean_of_all_stacks": {"electron_barrier_ev": null, "hole_barrier_ev": null, "percent_with_a_gap": 6.25}, "partly_crystallised": false, "strongest_bragg_peak_of_the_cations": 0.242, "closest_pair_across_without_hydrogen": {"atoms": "S–O", "angstrom": 2.87}, "hydrogens_on_no_anion": 0, "oxygens_with_two_or_more_hydrogens": 0, "quench_ps": 15.6, "structure_from_learned_potential": {"lattice_angstrom": [[10.97, 0.0, 0.0], [-5.485, 9.5, 0.0], [0.0, 0.0, 25.934]], "sites_fractional": [["W", 0.1775, 0.6592, 0.053], ["S", 0.8439, 0.3256, 0.994], ["S", 0.8396, 0.3267, 0.1151], ["W", 0.342, 0.9918, 0.0531], ["S", 0.0086, 0.6591, 0.993], ["S", 0.0126, 0.6606, 0.1117], ["W", 0.1763, 0.1573, 0.0559], ["S", 0.8412, 0.8254, 0.9945], ["S", 0.8422, 0.8221, 0.1158], ["W", 0.3419, 0.4926, 0.0544], ["S", 0.0075, 0.1547, 0.9991], ["S", 0.0083, 0.1582, 0.1171], ["W", 0.5083, 0.8247, 0.054], ["S", 0.1731, 0.4886, 0.9947], ["S", 0.1765, 0.4946, 0.1149], ["W", 0.5072, 0.3246, 0.0531], ["S", 0.1748, 0.9929, 0.9933], ["S", 0.1774, 0.9908, 0.115], ["W", 0.6744, 0.6588, 0.0545], ["S", 0.3391, 0.3242, 0.9939], ["S", 0.3424, 0.3272, 0.1138], ["W", 0.8404, 0.9892, 0.0566], ["S", 0.508, 0.6577, 0.9937], ["S", 0.5082, 0.6592, 0.115], ["W", 0.6761, 0.1599, 0.0538], ["S", 0.3432, 0.8253, 0.9929], ["S", 0.342, 0.826, 0.1138], ["W", 0.842, 0.4915, 0.0534], ["S", 0.5098, 0.1594, 0.9926], ["S", 0.5083, 0.1581, 0.1129], ["W", 0.0098, 0.8268, 0.0538], ["S", 0.6752, 0.4934, 0.9935], ["S", 0.6731, 0.4901, 0.1131], ["W", 0.0075, 0.3253, 0.0562], ["S", 0.6777, 0.9928, 0.9942], ["S", 0.6727, 0.9917, 0.1147], ["Be", 0.0689, 0.5783, 0.7857], ["Be", 0.3852, 0.1736, 0.3838], ["O", 0.7767, 0.756, 0.5633], ["La", 0.2586, 0.5264, 0.6968], ["La", 0.8618, 0.5822, 0.5989], ["O", 0.8472, 0.0897, 0.3752], ["O", 0.8032, 0.2865, 0.4457], ["O", 0.9789, 0.4642, 0.8235], ["O", 0.7651, 0.4771, 0.8723], ["O", 0.2787, 0.983, 0.5984], ["O", 0.4335, 0.0347, 0.8178], ["La", 0.4321, 0.6567, 0.8261], ["O", 0.8065, 0.3866, 0.6628], ["N", 0.9998, 0.2502, 0.8945], ["La", 0.3385, 0.8938, 0.4136], ["O", 0.0884, 0.0221, 0.4716], ["O", 0.6802, 0.1253, 0.232], ["La", 0.983, 0.5162, 0.4817], ["O", 0.1633, 0.7391, 0.7888], ["O", 0.2622, 0.461, 0.3554], ["Be", 0.6438, 0.3044, 0.6828], ["La", 0.7736, 0.6734, 0.4667], ["N", 0.6181, 0.3072, 0.746], ["La", 0.0437, 0.5155, 0.3469], ["O", 0.193, 0.5722, 0.5265], ["O", 0.9605, 0.8204, 0.6433], ["Be", 0.3317, 0.5891, 0.3179], ["O", 0.9761, 0.9506, 0.87], ["O", 0.6574, 0.5248, 0.283], ["O", 0.138, 0.3232, 0.4716], ["La", 0.9247, 0.9538, 0.7274], ["La", 0.1294, 0.3654, 0.5703], ["O", 0.1736, 0.1742, 0.5783], ["La", 0.276, 0.1008, 0.2737], ["O", 0.4554, 0.6895, 0.5959], ["La", 0.6574, 0.8493, 0.3826], ["La", 0.3012, 0.2295, 0.4832], ["O", 0.3126, 0.2749, 0.3948], ["La", 0.9156, 0.1554, 0.4627], ["La", 0.5319, 0.5177, 0.5881], ["O", 0.0745, 0.5893, 0.6302], ["O", 0.6487, 0.8094, 0.8613], ["N", 0.9857, 0.6675, 0.3131], ["O", 0.6859, 0.6734, 0.6575], ["La", 0.8472, 0.2875, 0.7568], ["O", 0.8691, 0.5903, 0.2108], ["La", 0.9024, 0.1458, 0.2845], ["La", 0.785, 0.0509, 0.8645], ["N", 0.1645, 0.0058, 0.735], ["O", 0.5605, 0.6015, 0.4327], ["O", 0.8358, 0.7436, 0.7701], ["O", 0.2988, 0.4772, 0.8822], ["La", 0.7764, 0.6894, 0.8594], ["La", 0.5272, 0.4846, 0.3524], ["La", 0.4994, 0.8761, 0.2706], ["La", 0.6619, 0.1966, 0.3726], ["O", 0.1712, 0.6344, 0.4217], ["Be", 0.8988, 0.6668, 0.364], ["O", 0.2408, 0.4683, 0.7766], ["La", 0.6352, 0.2312, 0.5111], ["O", 0.3744, 0.4428, 0.5273], ["La", 0.5699, 0.8251, 0.6699], ["O", 0.8081, 0.9514, 0.6366], ["O", 0.7779, 0.9052, 0.4685], ["La", 0.5457, 0.2845, 0.8413], ["N", 0.519, 0.954, 0.3554], ["Be", 0.9819, 0.4571, 0.6682], ["O", 0.0305, 0.5256, 0.7269], ["La", 0.8271, 0.7574, 0.2702], ["La", 0.0399, 0.9933, 0.3799], ["O", 0.3382, 0.9378, 0.2456], ["La", 0.1123, 0.7724, 0.7011], ["O", 0.3378, 0.8056, 0.6799], ["Be", 0.8445, 0.404, 0.8548], ["O", 0.5002, 0.2543, 0.3356], ["N", 0.5146, 0.1943, 0.6467], ["La", 0.6159, 0.861, 0.5325], ["O", 0.0327, 0.7204, 0.5356], ["O", 0.8403, 0.3199, 0.3085], ["La", 0.0431, 0.9363, 0.5566], ["La", 0.7009, 0.3663, 0.247], ["N", 0.4643, 0.1538, 0.4415], ["La", 0.4695, 0.0451, 0.7326], ["O", 0.0597, 0.9126, 0.2472], ["La", 0.2855, 0.1706, 0.6558], ["O", 0.4957, 0.6755, 0.7381], ["O", 0.9212, 0.1189, 0.7874], ["N", 0.7089, 0.4668, 0.5313], ["O", 0.257, 0.0183, 0.3634], ["Be", 0.2156, 0.3006, 0.3543], ["Be", 0.4507, 0.0623, 0.6064], ["La", 0.7798, 0.1621, 0.6239], ["O", 0.7478, 0.2385, 0.8427], ["O", 0.3017, 0.1848, 0.8489], ["La", 0.124, 0.7404, 0.2373], ["N", 0.8891, 0.2573, 0.5454], ["O", 0.8814, 0.5729, 0.4128], ["O", 0.0227, 0.3333, 0.6625], ["O", 0.3827, 0.4148, 0.6637], ["La", 0.1972, 0.9515, 0.8279], ["N", 0.5454, 0.0068, 0.5763], ["O", 0.2462, 0.6428, 0.2889], ["O", 0.7429, 0.9173, 0.2831], ["La", 0.2736, 0.7644, 0.5791], ["La", 0.1626, 0.2734, 0.8266], ["Be", 0.8059, 0.8047, 0.625], ["O", 0.4923, 0.6699, 0.3195], ["O", 0.4666, 0.809, 0.4653], ["O", 0.5594, 0.5281, 0.8202], ["La", 0.3256, 0.5564, 0.4531], ["N", 0.4581, 0.2941, 0.2194], ["N", 0.116, 0.1774, 0.3167], ["La", 0.6193, 0.5426, 0.7345], ["N", 0.8282, 0.7667, 0.3687], ["O", 0.6789, 0.0561, 0.7133], ["H", 0.4602, 0.3877, 0.2175], ["H", 0.6644, 0.0985, 0.1961], ["H", 0.4322, 0.253, 0.1832], ["H", 0.8502, 0.5917, 0.1746], ["H", 0.2812, 0.4749, 0.9186], ["H", 0.0068, 0.974, 0.9054], ["H", 0.0567, 0.2503, 0.9253], ["H", 0.0082, 0.3468, 0.8946]]}, "structure_after_r2scan": {"lattice_angstrom": [[10.97, 0.0, 0.0], [-5.485, 9.5, 0.0], [0.0, 0.0, 25.934]], "sites_fractional": [["W", 0.1617, 0.6028, 0.05], ["S", 0.8278, 0.2686, 0.9903], ["S", 0.8266, 0.2697, 0.1117], ["W", 0.3271, 0.9345, 0.0499], ["S", 0.9941, 0.6016, 0.9892], ["S", 0.997, 0.6024, 0.1098], ["W", 0.1596, 0.1003, 0.051], ["S", 0.8265, 0.7682, 0.9902], ["S", 0.8275, 0.768, 0.1108], ["W", 0.3271, 0.4355, 0.0508], ["S", 0.9922, 0.0995, 0.9919], ["S", 0.9933, 0.1006, 0.1122], ["W", 0.4942, 0.7689, 0.0503], ["S", 0.1586, 0.4342, 0.9917], ["S", 0.1608, 0.4363, 0.1115], ["W", 0.4926, 0.2681, 0.0504], ["S", 0.1608, 0.9354, 0.9895], ["S", 0.1611, 0.9337, 0.1111], ["W", 0.6599, 0.6006, 0.0505], ["S", 0.3255, 0.2679, 0.9899], ["S", 0.325, 0.2683, 0.1104], ["W", 0.8263, 0.9345, 0.0514], ["S", 0.4942, 0.602, 0.99], ["S", 0.4942, 0.6022, 0.1112], ["W", 0.661, 0.103, 0.0509], ["S", 0.3282, 0.7685, 0.9892], ["S", 0.3275, 0.7689, 0.1109], ["W", 0.8271, 0.4352, 0.0502], ["S", 0.4945, 0.1025, 0.9897], ["S", 0.4926, 0.1007, 0.1106], ["W", 0.9947, 0.7684, 0.0501], ["S", 0.659, 0.4337, 0.99], ["S", 0.6595, 0.4335, 0.1105], ["W", 0.9927, 0.2676, 0.0516], ["S", 0.6616, 0.9369, 0.9903], ["S", 0.6595, 0.9353, 0.1115], ["Be", 0.0784, 0.6043, 0.7872], ["Be", 0.3963, 0.1939, 0.3828], ["O", 0.7837, 0.7746, 0.5652], ["La", 0.2633, 0.5507, 0.6976], ["La", 0.8709, 0.6062, 0.6003], ["O", 0.849, 0.1091, 0.3754], ["O", 0.812, 0.3048, 0.4496], ["O", 0.9839, 0.4954, 0.8262], ["O", 0.7694, 0.4971, 0.8794], ["O", 0.2824, 0.9942, 0.6091], ["O", 0.4457, 0.0553, 0.8206], ["La", 0.4264, 0.6653, 0.8275], ["O", 0.8131, 0.4122, 0.6657], ["N", 0.0023, 0.2527, 0.8966], ["La", 0.3416, 0.9153, 0.4206], ["O", 0.0973, 0.0438, 0.4726], ["O", 0.6756, 0.1453, 0.2358], ["La", 0.9861, 0.5386, 0.4829], ["O", 0.1865, 0.7619, 0.7902], ["O", 0.2606, 0.4743, 0.3538], ["Be", 0.6515, 0.3281, 0.6852], ["La", 0.7723, 0.6869, 0.4681], ["N", 0.6242, 0.326, 0.7487], ["La", 0.0492, 0.5361, 0.3488], ["O", 0.1872, 0.5781, 0.5293], ["O", 0.9691, 0.8472, 0.6448], ["Be", 0.329, 0.6037, 0.317], ["O", 0.9792, 0.9596, 0.8683], ["O", 0.6395, 0.5454, 0.2763], ["O", 0.15, 0.3432, 0.4728], ["La", 0.9285, 0.9659, 0.7279], ["La", 0.1311, 0.3759, 0.5724], ["O", 0.2004, 0.1998, 0.578], ["La", 0.2787, 0.1117, 0.2732], ["O", 0.4611, 0.7049, 0.6001], ["La", 0.666, 0.8661, 0.3813], ["La", 0.3133, 0.2547, 0.4829], ["O", 0.3198, 0.2919, 0.3926], ["La", 0.9269, 0.1701, 0.4636], ["La", 0.536, 0.5367, 0.5918], ["O", 0.0808, 0.6127, 0.6318], ["O", 0.6465, 0.8249, 0.8627], ["N", 0.9681, 0.6667, 0.3086], ["O", 0.695, 0.6964, 0.6601], ["La", 0.8563, 0.3156, 0.7589], ["O", 0.8628, 0.6006, 0.2049], ["La", 0.9026, 0.1616, 0.2865], ["La", 0.785, 0.0656, 0.8609], ["N", 0.1712, 0.0288, 0.7407], ["O", 0.5647, 0.6273, 0.4301], ["O", 0.8353, 0.7558, 0.7705], ["O", 0.2904, 0.4799, 0.8833], ["La", 0.7772, 0.7056, 0.8573], ["La", 0.5236, 0.5026, 0.3507], ["La", 0.4949, 0.8924, 0.2752], ["La", 0.6714, 0.2124, 0.3767], ["O", 0.1768, 0.6567, 0.4227], ["Be", 0.8956, 0.6801, 0.3619], ["O", 0.2393, 0.4759, 0.7773], ["La", 0.6425, 0.2461, 0.5139], ["O", 0.3974, 0.4727, 0.5257], ["La", 0.5767, 0.8457, 0.673], ["O", 0.8117, 0.9714, 0.637], ["O", 0.777, 0.9187, 0.4678], ["La", 0.5514, 0.304, 0.8424], ["N", 0.5178, 0.9661, 0.3617], ["Be", 0.988, 0.482, 0.6698], ["O", 0.0372, 0.5511, 0.7287], ["La", 0.8228, 0.7749, 0.2681], ["La", 0.0493, 0.0115, 0.3807], ["O", 0.3337, 0.9456, 0.2407], ["La", 0.1287, 0.7984, 0.6999], ["O", 0.3468, 0.8203, 0.6833], ["Be", 0.8504, 0.4284, 0.8582], ["O", 0.516, 0.2768, 0.3349], ["N", 0.5239, 0.2219, 0.6483], ["La", 0.6355, 0.8916, 0.5385], ["O", 0.0461, 0.7476, 0.5354], ["O", 0.8511, 0.3389, 0.3115], ["La", 0.057, 0.9591, 0.5583], ["La", 0.7073, 0.3901, 0.2563], ["N", 0.4744, 0.1753, 0.442], ["La", 0.4779, 0.0653, 0.7355], ["O", 0.061, 0.9232, 0.2437], ["La", 0.2939, 0.1918, 0.6599], ["O", 0.4984, 0.6936, 0.742], ["O", 0.9261, 0.1378, 0.7873], ["N", 0.7318, 0.486, 0.5303], ["O", 0.2675, 0.0374, 0.3629], ["Be", 0.2196, 0.316, 0.3533], ["Be", 0.4558, 0.0795, 0.6126], ["La", 0.7819, 0.1831, 0.6281], ["O", 0.7579, 0.2632, 0.8459], ["O", 0.306, 0.1966, 0.8556], ["La", 0.1173, 0.7491, 0.235], ["N", 0.8917, 0.2462, 0.5475], ["O", 0.8856, 0.5943, 0.4115], ["O", 0.0278, 0.3577, 0.6638], ["O", 0.3889, 0.4365, 0.6672], ["La", 0.2057, 0.9642, 0.8303], ["N", 0.549, 0.0198, 0.5854], ["O", 0.2428, 0.6578, 0.2877], ["O", 0.7379, 0.9329, 0.2825], ["La", 0.2921, 0.7873, 0.5759], ["La", 0.1669, 0.2773, 0.8242], ["Be", 0.8131, 0.8266, 0.6265], ["O", 0.4891, 0.6886, 0.3189], ["O", 0.4422, 0.825, 0.4861], ["O", 0.558, 0.538, 0.8215], ["La", 0.3308, 0.5807, 0.4566], ["N", 0.471, 0.2849, 0.2133], ["N", 0.1201, 0.1888, 0.3158], ["La", 0.6147, 0.5557, 0.7348], ["N", 0.8352, 0.7878, 0.3642], ["O", 0.6875, 0.0789, 0.7167], ["H", 0.4613, 0.3687, 0.2021], ["H", 0.626, 0.1217, 0.2032], ["H", 0.4449, 0.2194, 0.1825], ["H", 0.8113, 0.5957, 0.1742], ["H", 0.3053, 0.4619, 0.9181], ["H", 0.0133, 0.0004, 0.9019], ["H", 0.0801, 0.2688, 0.9216], ["H", 0.0166, 0.3513, 0.8909]]}, "definitions": "The barrier for holes is the channel's valence edge less the insulator's, and that for electrons is the insulator's conduction edge less the channel's. By our own rule, the glass's valence edge passes over one filled level for every 20 anions, which in oxides usually puts it 0.2 to 0.7 eV under the highest, and with nitrogen can put it further. Its conduction edge passes over up to as many empty levels that are spread over fewer than ten atoms.", "notes_on_the_results": {"why_null": "Most of this design's stacks have no gap, so charge can cross their interfaces and pin the line-up. The mean barriers are left null, as are those of each stack with no gap."}, "run_times": ["r²SCAN and HSE06 on the channel in our DFT code, 2 runs (3 to 12 atoms): 22 to 28 s each on 16 vCPUs (AMD EPYC, Intel Xeon).", "melt, quench and vibrations of the glass with PET-MAD, 6 runs (100 atoms): 1,671 to 2,107 s each on 4 vCPUs (AMD EPYC).", "r²SCAN relaxation of the glass in our DFT code, 6 runs (100 atoms): 109 to 633 s each on 16 vCPUs (AMD EPYC).", "levels of the glass in our DFT code, once with HSE06 and twice with dielectric-dependent PBE0, 6 runs (100 atoms): 277 to 577 s each on 16 vCPUs (AMD EPYC).", "melt and quench of the film with PET-MAD, 16 runs (123 atoms): 926 to 7,064 s each on 4 vCPUs (AMD EPYC, Intel Xeon).", "relaxation of the sheet on the film with PET-MAD and D3, 16 runs (159 atoms): 321 to 2,666 s each on 4 vCPUs (AMD EPYC, Intel Xeon).", "r²SCAN+rVV10 relaxation of the stack in our DFT code, 16 runs (159 atoms): 98 to 328 s each on 16 vCPUs (AMD EPYC, Intel Xeon)."]}